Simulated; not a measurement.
{"formula": "K2H4TeO6", "space_group": "C2/c", "property": "band gap under pressure", "method": {"name": "r²SCAN+rVV10, from cells of slightly less and more volume with the shape and atoms relaxed, at 0 K", "program": "dft", "known_error": "In our tests of r²SCAN on nine mostly stiff crystals without moments, the gap's dE/d ln V was on average 1.0 eV from the measured one and its dE/dP 7 meV per GPa, though a soft crystal's error per GPa can be many times that."}, "notes": ["Its molecules, chains or layers are only weakly bound to one another, so the modulus, and any slope per GPa, is rough.", "The slopes leave out spin–orbit coupling, which can change them.", "The remaining notes are on the crystal's structure and ground state.", "The gap in r²SCAN+rVV10 is typically 20 to 30% too narrow, by our tests."], "caution": "Some of these results are doubtful; see the notes after them.", "values": {"gap_slope_with_pressure_meV_per_GPa": 70.8, "gap_slope_with_log_volume_eV": -2.51, "least_direct_gap_slope_with_log_volume_eV": -2.55, "hydrostatic_bulk_modulus_GPa": 35.4}, "structure": {"cell": {"a": 6.507, "b": 11.28, "c": 9.004, "beta": 95.56}, "sites": [["K", "4e", 0, 0.1377, 0.25], ["K", "4e", 0, 0.8024, 0.25], ["H", "8f", 0.0469, 0.3665, 0.0261], ["H", "8f", 0.2252, 0.4533, 0.4792], ["Te", "4e", 0, 0.4798, 0.25], ["O", "8f", 0.1054, 0.3495, 0.1303], ["O", "8f", 0.1114, 0.4075, 0.6278], ["O", "8f", 0.2357, 0.0317, 0.6239]], "relaxed_in": "r²SCAN+rVV10", "starting_structure": "a guess, made by putting other elements into another crystal's structure, and relaxing or resizing it with learned potentials"}, "ground_state": {"method": "r²SCAN+rVV10", "program": "dft", "energy_above_hull_meV_per_atom": 0, "band_gap_eV": 3.64, "band_gap_with_spin_orbit_eV": 3.64, "magnetic_order": "none"}, "notes_on_the_results": {"notes": ["With 2% less and more volume (steps of 0.02 in ln V), and the shape and atoms relaxed, the pressure changes by +0.75 and −0.67 GPa, which is a bulk modulus of 35.4 GPa. Each 1% of volume changes a by 0.29%, b by 0.37% and c by 0.33%, and the angles too.", "The r²SCAN+rVV10 gap changes by +50 meV when squeezed and by −51 meV when stretched, so dE/d ln V is −2.51 eV and dE/dP is 70.8 meV per GPa.", "The least direct gap changes by +51 meV when squeezed and by −51 meV when stretched, so its dE/d ln V is −2.55 eV and its dE/dP is 72.1 meV per GPa.", "A small strain leads to a lower energy, so the structure may be unstable, and these results are for it with its symmetry kept."]}, "run_times": {"this_property": ["r²SCAN+rVV10 relaxation in a fixed cell, 7 runs (26 atoms, 128 k-points): from 17 s (3 steps) to 44 s (5 steps) on 16 vCPUs (Intel Xeon), summing to 3.4 min.", "r²SCAN+rVV10 single point with band energies, 3 runs (26 atoms, 30 k-points): from 5 s to 14 s (both of those: bands at 39 k-points) on 16 vCPUs, summing to 30 s.", "Together these used 62 vCPU-minutes."]}}